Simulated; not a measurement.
{"formula": "Y2MgMnO6", "space_group": "C2/m", "property": "Bader charges", "method": {"name": "r²SCAN+U (U = 1.7 eV on Mn), with Bader's analysis of the density", "program": "our DFT code", "known_error": "In our tests on over 100 crystals, our DFT code's and VASP's mean charges of an element differed by 0.01 e in the median, and by about 0.3 e at most, in perchlorates, where our DFT code's match a calculation with all the electrons."}, "notes": ["A Bader charge is not an oxidation state: in a salt it's usually smaller, and in an alloy it also counts how the atoms share the space.", "Our own script averages the atoms' charges, and gives any maximum of the density on a bond between two like atoms of a non-metal or metalloid to those atoms.", "The remaining notes are on the crystal's structure and ground state.", "In our tests on oxides, the gap in r²SCAN with a U missed measured ones by 0.5 eV on average, and was about as often too wide as too narrow.", "r²SCAN+U can choose the wrong magnetic order, or give one to a crystal that really has none."], "values": {"mean_charges_e": {"Y": 2.24, "Mg": 1.75, "Mn": 2.01, "O": -1.37}, "mean_basin_volumes_Å3": {"Y": 12.5, "Mg": 4.2, "Mn": 6.4, "O": 12.2}}, "structure": {"cell": {"a": 9.269, "b": 5.312, "c": 5.358, "beta": 124.35}, "sites": [["Y", "4i", 0.2486, 0, 0.7279], ["Mg", "2a", 0, 0, 0], ["Mn", "2d", 0, 0.5, 0.5], ["O", "4i", 0.2624, 0, 0.1562], ["O", "8j", 0.0608, 0.2553, 0.3206]], "relaxed_in": "r²SCAN+U (U = 1.7 eV on Mn)", "starting_structure": "a calculated one from the Alexandria database"}, "ground_state": {"method": "r²SCAN+U", "program": "our DFT code", "energy_above_hull_meV_per_atom": 49, "magnetic_order": "antiferromagnetic"}, "notes_on_the_results": {"notes": ["The remaining notes are on the crystal's structure and ground state.", "The crystal lies 49 meV per atom above another structure of this formula, one from Alexandria in space group P2_1/c."]}, "run_times": {"this_property": ["Our DFT code, r²SCAN+U single point with Bader charges (20 atoms, 192 k-points, spin-polarised): 37 s on 16 vCPUs (AMD EPYC)."]}}